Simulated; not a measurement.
{"formula": "Sr4MgFe2O6S2", "space_group": "P-4m2", "property": "Bader charges", "method": {"name": "r²SCAN, with Bader's analysis of the density", "program": "our DFT code", "known_error": "In our tests on over 100 crystals, our DFT code's and VASP's mean charges of an element differed by 0.01 e in the median, and by about 0.3 e at most, in perchlorates, where our DFT code's match a calculation with all the electrons."}, "notes": ["A Bader charge is not an oxidation state: in a salt it's usually smaller, and in an alloy it also counts how the atoms share the space.", "Our own script averages the atoms' charges, and gives any maximum of the density on a bond between two like atoms of a non-metal or metalloid to those atoms.", "The remaining notes are on the crystal's structure and ground state.", "r²SCAN can choose the wrong magnetic order, or give one to a crystal that really has none."], "caution": "The crystal's structure or ground state is in some doubt; see the notes after the results.", "structure": {"cell": {"a": 3.877, "c": 16.111}, "sites": [["Sr", "2g", 0, 0.5, 0.192], ["Sr", "2g", 0, 0.5, 0.4141], ["Mg", "1a", 0, 0, 0], ["Fe", "2g", 0, 0.5, 0.6849], ["O", "2e", 0, 0, 0.2932], ["O", "2f", 0.5, 0.5, 0.2942], ["O", "2g", 0, 0.5, 0.567], ["S", "2g", 0, 0.5, 0.9037]], "relaxed_in": "r²SCAN", "starting_structure": "a calculated one from the Materials Project"}, "values": {"mean_charges_e": {"Sr": 1.58, "Mg": 1.66, "Fe": 1.71, "O": -1.36, "S": -1.6}, "mean_basin_volumes_Å3": {"Sr": 16.6, "Mg": 6.4, "Fe": 8.3, "O": 13.8, "S": 34.8}}, "ground_state": {"method": "r²SCAN", "program": "our DFT code", "energy_above_hull_meV_per_atom": 84, "magnetic_order": "antiferromagnetic"}, "notes_on_the_results": {"notes": ["The remaining notes are on the crystal's structure and ground state.", "Learned potentials relaxed some other structures of this formula and put them higher, and DFT didn't calculate them, so one may still be lower.", "Without a U, the gap in r²SCAN of a compound with moments on an open d shell can be several times too narrow."]}, "run_times": {"this_property": ["Our DFT code, r²SCAN single point with Bader charges (30 atoms, 100 k-points, spin-polarised): 2.1 min on 16 vCPUs (AMD EPYC)."]}}